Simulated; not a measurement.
{"formula": "KBa2PaS5", "space_group": "Immm", "property": "spin–orbit splittings at the band edges", "method": {"name": "r²SCAN with spin–orbit coupling", "program": "dft", "known_error": "In our tests on 11 semiconductors with no atom heavier than tellurium, r²SCAN's split-off energies were typically 5% under the measured ones (in Carrier and Wei, arXiv:cond-mat/0403409), while its gaps are usually too narrow, and its spin splittings have had only one test against measurement (Sakano et al., arXiv:1205.3005)."}, "notes": ["The bands, and so the gap, were made self-consistent with spin–orbit coupling, with no atom moved.", "The crystal has an inversion, which with time reversal keeps every level twofold, so no band's spins are split.", "Coordinates of k are in the reciprocal axes of the conventional cell.", "The remaining notes are on the crystal's structure and ground state.", "Few compounds of Pa have been made, so a missing competing phase is likelier than usual.", "The gap in r²SCAN+rVV10 is typically 20 to 30% too narrow, by our tests.", "With spin–orbit coupling a gap in r²SCAN+rVV10 is usually too narrow, so it needn't be nearer the real one than the gap without."], "values": {"r²SCAN_gap_without_the_coupling_eV": 1.76, "r²SCAN_gap_with_the_coupling_eV": 1.6, "valence_top_at": "zone-boundary point k = (0, 0, 1)", "conduction_bottom_at": "zone-boundary point k = (0.5, 0, 0.5)", "valence_spin_splitting_meV": 0, "valence_spin_splitting_coefficient_α_eV_Å": 0, "conduction_spin_splitting_meV": 0, "conduction_spin_splitting_coefficient_α_eV_Å": 0}, "structure": {"cell": {"a": 5.165, "b": 7.542, "c": 14.871}, "sites": [["K", "2a", 0, 0, 0], ["Ba", "4j", 0.5, 0, 0.2882], ["Pa", "2c", 0.5, 0.5, 0], ["S", "2d", 0.5, 0, 0.5], ["S", "8l", 0, 0.2352, 0.3692]], "relaxed_in": "r²SCAN+rVV10", "starting_structure": "a calculated one from the Alexandria database"}, "ground_state": {"method": "r²SCAN+rVV10", "program": "dft", "energy_above_hull_meV_per_atom": 60, "magnetic_order": "none"}, "notes_on_the_results": {"notes": ["Without the coupling, neither edge is a threefold level that lies clear of the other bands, so no split-off energy is given."]}, "run_times": {"this_property": ["r²SCAN single point, 2 runs (9 atoms): 11 s (45 k-points) and 23 s (135 k-points) on 4 vCPUs (Intel Xeon).", "r²SCAN single point with band energies, 2 runs (9 atoms, 45 k-points): 21 s (bands at 23 k-points) and 27 s (bands at 44 k-points) on 4 vCPUs (Intel Xeon).", "r²SCAN+SOC single point with band energies (9 atoms, 45 k-points, with a search for the band edges over many further k-points): 21 s on 16 vCPUs (Intel Xeon).", "Together these used 11 vCPU-minutes."]}}